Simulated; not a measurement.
{"formula": "Sr2Ir3CuGa4", "space_group": "P-4m2", "property": "electric field gradients and quadrupole couplings", "method": {"name": "r²SCAN", "program": "dft", "known_error": "These runs use's own PAW data, which differ from the ground state's."}, "notes": ["The gradients are for atoms at rest. Vzz is the tensor's principal value of largest size. A coupling is the size of eQVzz/h, for the isotope's tabulated quadrupole moment Q (Stone, IAEA, INDC(NDS)-0833, 2021). A site's number counts its element's sites in the structure's order.", "Spin–orbit coupling is left out, which can move the gradients at and beside Ir. In our tests it moved some heavy elements' by next to nothing, and Bi's in Bi₂Se₃ by over half."], "caution": "Some of these results are doubtful; see the notes after them.", "values": {"sites": {"Sr": {"Vzz_1e21_V_per_m2": -2.5, "asymmetry": 0.9, "isotope": "87Sr", "quadrupole_coupling_size_MHz": 18.4, "highest_NQR_line_MHz": 2.86}, "Ir1": {"Vzz_1e21_V_per_m2": 6.41, "asymmetry": 0.0, "Vzz_axis": "along c", "isotope": "191Ir", "quadrupole_coupling_size_MHz": 126, "highest_NQR_line_MHz": 63.2}, "Ir2": {"Vzz_1e21_V_per_m2": -11.1, "asymmetry": 0.01, "Vzz_axis": "along c (towards a neighbouring Ga)", "isotope": "191Ir", "quadrupole_coupling_size_MHz": 220, "highest_NQR_line_MHz": 110}, "Cu": {"Vzz_1e21_V_per_m2": 5.61, "asymmetry": 0.0, "isotope": "63Cu", "quadrupole_coupling_size_MHz": 29.9, "highest_NQR_line_MHz": 14.9}, "Ga1": {"Vzz_1e21_V_per_m2": -0.31, "asymmetry": 0.0, "isotope": "69Ga", "quadrupole_coupling_size_MHz": 1.29, "highest_NQR_line_MHz": 0.647}, "Ga2": {"Vzz_1e21_V_per_m2": -0.98, "asymmetry": 0.0, "isotope": "69Ga", "quadrupole_coupling_size_MHz": 4.07, "highest_NQR_line_MHz": 2.03}, "Ga3": {"Vzz_1e21_V_per_m2": 6.91, "asymmetry": 0.21, "isotope": "69Ga", "quadrupole_coupling_size_MHz": 28.6, "highest_NQR_line_MHz": 14.4}}}, "structure": {"cell": {"a": 4.302, "c": 10.248}, "sites": [["Sr", "2g", 0, 0.5, 0.2476], ["Ir", "1a", 0, 0, 0], ["Ir", "2g", 0, 0.5, 0.6299], ["Cu", "1b", 0.5, 0.5, 0], ["Ga", "1c", 0.5, 0.5, 0.5], ["Ga", "1d", 0, 0, 0.5], ["Ga", "2g", 0, 0.5, 0.8765]], "relaxed_in": "r²SCAN", "starting_structure": "a calculated one from the Alexandria database"}, "ground_state": {"method": "r²SCAN", "program": "dft", "energy_above_hull_meV_per_atom": 50, "magnetic_order": "none"}, "notes_on_the_results": {"notes": ["At Ir1, a coarser mesh of k-points changes the gradient by 6%.", "By Löwdin's projections in the DFT code, Ir1's d orbitals hold 8.17 electrons, and dxy + dx²−y² − (dxz + dyz)/2 − dz² is −0.19, with z along the axis of Vzz; Ir2's d orbitals hold 8.21 electrons, and dxy + dx²−y² − (dxz + dyz)/2 − dz² is +0.05, with z along the axis of Vzz. These counts move charge from anions to cations, so they compare only between sites with like neighbours, and to about 0.03 electron. A positive imbalance makes Vzz more positive, but uneven p orbitals, which aren't counted, often outweigh it.", "The gradient at Ir1 and Ir2 is less sure than the known error says.", "At Sr, Cu, Ga1, Ga2 and Ga3, a coarser mesh of k-points may change the gradient by up to a quarter, or by 0.04 × 10²¹ V/m² where it is small.", "Where the asymmetry is near 1, Vzz's sign and axis say little."]}, "run_times": {"this_property": ["r²SCAN single point with electric field gradients (10 atoms, 2,048 k-points): 92 s on 4 vCPUs (Intel Xeon).", "r²SCAN single point with electric field gradients on a coarser k-mesh as a check (10 atoms, 968 k-points): 2.9 min on 4 vCPUs (Intel Xeon).", "r²SCAN single point (10 atoms, 486 k-points): 44 s on 4 vCPUs (AMD EPYC).", "Together these used 20 vCPU-minutes."]}}